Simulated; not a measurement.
{"formula": "NbV3Te8", "space_group": "Cm", "property": "one free layer's structure and bands, and the energy to peel it off the crystal", "method": {"name": "r²SCAN+rVV10", "program": "dft", "known_error": "Layers with moments or a Hubbard U are all but untested against measurement, and in our tests of r²SCAN+rVV10 on others its exfoliation energies lay within the wide scatter of measurements for three crystals and 35% under the one measurement for a fourth, and of gapless layers only graphene has been compared, whose work function it put 0.3 eV too low."}, "notes": ["The layer is polar, so its work functions are for its lower face and then its upper one, by the heights in its structure.", "The layer's values leave out spin–orbit coupling.", "The free layer keeps the order of spins that it has within the crystal, and no other was tried.", "r²SCAN can give a metal moments that the real one lacks, so the layer's may be false, and so may the bands that it has with them.", "The shortest contact between the crystal's layers is Te–Te.", "The layer was relaxed with about 14 Å of vacuum between its images, keeping its symmetry, and wasn't tested for distortions or unstable vibrations. Its cell is converged to about 0.3% by its stress, with any steps made between relaxations in fixed cells.", "The space group and the ground state are the bulk crystal's, as are the sizes of the errors in the later notes, though their warnings about the method hold for the layer too.", "The remaining notes are on the crystal's structure and ground state.", "r²SCAN+rVV10 can give a metal moments that are too large, or that the real one lacks, and can choose the wrong order."], "caution": "Some of these results are doubtful; see the notes after them.", "values": {"exfoliation_energy_meV_per_Å2": 20.8, "exfoliation_energy_meV_per_atom": 80, "exfoliation_energy_from_a_better_stacking_meV_per_Å2": 21.3, "layer_band_gap_eV": 0.0, "layer_states_at_fermi_level_per_eV_per_atom": 0.28, "layer_band_overlap_eV": 0.1, "layer_work_function_eV": [5.05, 5.02], "layer_step_in_vacuum_level_eV": 0.04, "layer_magnetic_order": "antiferromagnetic", "layer_thickness_between_outermost_nuclei_Å": 3.71, "layer_strain_when_freed_percent": {"least": -0.3, "greatest": -0.1}, "layer_spacing_in_the_crystal_Å": 7.02, "shortest_contact_between_layers_Å": 3.97}, "structure": {"free_layer": {"layer_group_in_its_standard_setting": "cm11", "cell": {"a": 7.316, "b": 12.585, "gamma": 90.0}, "columns": ["element", "x", "y", "height_Å", "moment_within_its_sphere_μB"], "atoms": [["Nb", 0.0, 0.1213, -0.003, 0.01], ["Nb", 0.5, 0.6213, -0.003, -0.01], ["V", 0.2244, 0.3767, -0.03, -1.68], ["V", 0.2756, 0.8767, -0.03, 1.68], ["V", 0.7244, 0.8767, -0.03, 1.68], ["V", 0.7756, 0.3767, -0.03, -1.68], ["V", 0.0, 0.6037, -0.025, -1.68], ["V", 0.5, 0.1037, -0.025, 1.68], ["Te", 0.0, 0.2864, -1.856, 0.05], ["Te", 0.5, 0.7864, -1.856, -0.05], ["Te", 0.2458, 0.5341, -1.831, 0.08], ["Te", 0.2542, 0.0341, -1.831, -0.08], ["Te", 0.7458, 0.0341, -1.831, -0.08], ["Te", 0.7542, 0.5341, -1.831, 0.08], ["Te", 0.0, 0.7869, -1.548, -0.04], ["Te", 0.5, 0.2869, -1.548, 0.04], ["Te", 0.0, 0.9439, 1.661, -0.04], ["Te", 0.5, 0.4439, 1.661, 0.04], ["Te", 0.2422, 0.7043, 1.69, 0.01], ["Te", 0.2578, 0.2043, 1.69, -0.01], ["Te", 0.7422, 0.2043, 1.69, -0.01], ["Te", 0.7578, 0.7043, 1.69, 0.01], ["Te", 0.0, 0.4522, 1.856, 0.13], ["Te", 0.5, 0.9522, 1.856, -0.13]], "relaxed_in": "r²SCAN+rVV10"}, "bulk_crystal": {"cell": {"a": 12.617, "b": 7.323, "c": 8.202, "beta": 121.15}, "sites": [["Nb", "2a", 0, 0, 0], ["V", "2a", 0.4854, 0, 0.0042], ["V", "4b", 0.2576, 0.2249, 0.0049], ["Te", "2a", 0.2436, 0, 0.738], ["Te", "2a", 0.2543, 0, 0.263], ["Te", "2a", 0.7412, 0, 0.2231], ["Te", "2a", 0.7443, 0, 0.7633], ["Te", "4b", 0.0011, 0.2543, 0.26], ["Te", "4b", 0.003, 0.2572, 0.7597]], "relaxed_in": "r²SCAN+rVV10", "starting_structure": "a calculated one from the Alexandria database"}}, "ground_state": {"method": "r²SCAN+rVV10", "program": "dft", "energy_above_hull_meV_per_atom": 80, "magnetic_order": "antiferromagnetic", "kind_of_order_is_decided_in_this_method": false}, "notes_on_the_results": {"notes": ["By an estimate from runs of rigid layers, the crystal would gain 0.6 meV/Å² by sliding its layers to another stacking.", "The layer's bands overlap only slightly, and the method makes gaps too narrow, so the real layer may have one.", "The cell given is the layer's magnetic one, with 2 times the area of its chemical cell.", "The remaining notes are on the crystal's structure and ground state.", "The crystal's structure is within 0.1 Å of space group R3m.", "The crystal's relaxation began in space group R-3m with 12 atoms in the primitive cell, and didn't keep that symmetry.", "The magnetic order is undecided, since the lowest states are too close to rank with confidence.", "Against the structure on which the magnetic orders were first compared, the lowest one's relaxation strains the crystal by up to 1.1% and shifts atoms by up to 0.21 Å."]}, "run_times": {"this_property": ["r²SCAN+rVV10 single point, 10 runs (24 atoms, spin-polarised): from 39 s (40 k-points, cell with vacuum) to 6.6 min (400 k-points) on 16 vCPUs, summing to 27 min.", "r²SCAN+rVV10 relaxation in a fixed cell, 4 runs (24 atoms, 40 k-points, spin-polarised, cell with vacuum): from 47 s (4 steps) to 80 s (5 steps) on 16 vCPUs (AMD EPYC), summing to 4.0 min.", "r²SCAN+rVV10 single point with band energies, 2 runs (24 atoms, 40 k-points, spin-polarised, cell with vacuum): 2.6 min (bands at 42 k-points) and 4.3 min (bands at 81 k-points) on 16 vCPUs (AMD EPYC).", "Together these used 10 vCPU-hours."]}}